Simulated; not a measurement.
{"formula": "Nb3Ga", "space_group": "Pm-3n", "property": "plasma frequency and Fermi velocity", "method": {"name": "r²SCAN", "program": "The DFT code and BoltzTraP2 26.3.1", "known_error": "In our tests on 28 metals, its plasma frequencies missed the measured ones by 13% in the median and were mostly too high, most of all in the magnets Fe and FeSn, at 1.7 and 2.6 times the measured."}, "notes": ["BoltzTraP2 interpolated the bands from 385 irreducible k-points. The sums over the Fermi surface are at 300 K, without spin–orbit coupling. The plasma frequency is Drude's, unscreened. All electrons are taken to have one mean free path λ, which isn't calculated. Correlations that make electrons heavier are left out."], "values": {"plasma_frequency_eV": 4.58, "rms_fermi_velocity_1e5_m_per_s": 2.97, "resistivity_times_mean_free_path_1e-16_ohm_m2": 7.6}, "structure": {"cell": {"a": 5.164}, "sites": [["Nb", "6c", 0.25, 0, 0.5], ["Ga", "2a", 0, 0, 0]], "relaxed_in": "r²SCAN", "starting_structure": "a measured one from the Crystallography Open Database"}, "ground_state": {"method": "r²SCAN", "program": "dft", "energy_above_hull_meV_per_atom": 45, "magnetic_order": "none"}, "run_times": {"this_property": ["r²SCAN single point with band energies, 3 runs (8 atoms, 500 k-points): from 8 s (bands at 35 k-points) to 18 s (bands at 168 k-points) on 4 vCPUs, summing to 34 s.", "r²SCAN single point with band energies, 4 runs (8 atoms, 500 k-points): from 7 s to 8 s (both of those: bands at 320 k-points) on 16 vCPUs (AMD EPYC), summing to 30 s.", "BoltzTraP2, band interpolation and Boltzmann transport, 4 runs (8 atoms): from 4 s (8 bands, 35 irreducible k-points) to 7 s (10 bands, 385 irreducible k-points) on 4 vCPUs (Intel Xeon), summing to 22 s.", "Together these used 12 vCPU-minutes."]}}